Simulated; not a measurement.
{"formula": "Sc6Rh5Ge", "space_group": "Immm", "property": "electric field gradients and quadrupole couplings", "method": {"name": "r²SCAN", "program": "dft", "known_error": "In our tests on 74 crystals, 83 quadrupole couplings of various elements lay typically 10% from the measured ones, and within 25% four times in five, though small ones can be far off."}, "notes": ["The gradients are for atoms at rest. Vzz is the tensor's principal value of largest size. A coupling is the size of eQVzz/h, for the isotope's tabulated quadrupole moment Q (Stone, IAEA, INDC(NDS)-0833, 2021). A site's number counts its element's sites in the structure's order."], "caution": "Some of these results are doubtful; see the notes after them.", "structure": {"cell": {"a": 4.56, "b": 6.472, "c": 13.777}, "sites": [["Sc", "4g", 0, 0.2435, 0], ["Sc", "8l", 0, 0.2527, 0.3312], ["Rh", "2b", 0, 0.5, 0.5], ["Rh", "4i", 0, 0, 0.1668], ["Rh", "4j", 0.5, 0, 0.3322], ["Ge", "2c", 0.5, 0.5, 0]], "relaxed_in": "r²SCAN", "starting_structure": "a calculated one from the Alexandria database"}, "values": {"sites": {"Sc1": {"Vzz_1e21_V_per_m2": 1.08, "asymmetry": 0.52, "Vzz_axis": "along a", "isotope": "45Sc", "quadrupole_coupling_size_MHz": 5.74, "highest_NQR_line_MHz": 1.19}, "Sc2": {"Vzz_1e21_V_per_m2": 0.98, "asymmetry": 0.16, "Vzz_axis": "along its bonds to Ge and Rh", "isotope": "45Sc", "quadrupole_coupling_size_MHz": 5.23, "highest_NQR_line_MHz": 1.12}, "Rh1": {"Vzz_1e21_V_per_m2": -1.86, "asymmetry": 0.12}, "Rh2": {"Vzz_1e21_V_per_m2": -0.72, "asymmetry": 0.2}, "Rh3": {"Vzz_1e21_V_per_m2": 0.49, "asymmetry": 0.38}, "Ge": {"Vzz_1e21_V_per_m2": 0.92, "asymmetry": 0.76, "isotope": "73Ge", "quadrupole_coupling_size_MHz": 4.38, "highest_NQR_line_MHz": 0.695}}}, "ground_state": {"method": "r²SCAN", "program": "dft", "energy_above_hull_meV_per_atom": 71, "magnetic_order": "none"}, "notes_on_the_results": {"notes": ["At Rh1, Rh2, Rh3 and Ge, a coarser mesh of k-points may change the gradient by up to a quarter, or by 0.04 × 10²¹ V/m² where it is small."]}, "run_times": {"this_property": ["r²SCAN single point with electric field gradients, 2 runs (12 atoms): 12 s (480 k-points) and 20 s (960 k-points) on 16 vCPUs (AMD EPYC)."]}}